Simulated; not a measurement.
{"formula": "Bi12SiO20", "space_group": "I23", "property": "the thermal expansion, the Grüneisen parameter, and the volume and bulk modulus when warm", "method": {"name": "quasi-harmonic phonons, starting from the crystal as relaxed in r²SCAN", "program": "The DFT code; the learned potential PET-OMAD; the learned potential PET-MAD; the learned potential PET-OMat", "settings": {"functional": "PBEsol", "axes": false}, "run_in": "PBEsol", "by_quantity": ["bulk modulus: PBEsol, Reuss's bound at 300 K, on the crystal relaxed again in that", "Grüneisen parameter, linear thermal expansion: PBEsol, quasi-harmonic to first order, at 300 K, on the crystal relaxed again in that", "heat capacity: PBEsol, quasi-harmonic to first order, at constant pressure, with the electrons' part, if any, at 300 K, on the crystal relaxed again in that", "mean linear thermal expansion: PBEsol, quasi-harmonic to first order, on the crystal relaxed again in that"], "in_general": "Phonons at a few wavevectors are calculated with the crystal pulled and pushed, after relaxing it in the chosen functional. Grüneisen's relation gives the expansion, at the volume of 0 K. Further anharmonicity and magnetic disorder are left out. For 50 simple crystals at 300 K, PBEsol and r²SCAN were typically 5–10% off measurement, and one time in ten a quarter off (Adachi, 2009; Corruccini and Gniewek, 1961; others). The DFT code gives the forces and stresses. Our own scripts take the compliance and the phonons by finite differences, and sum over the modes. Learned potentials, on structures that they relaxed, usually guide the choice of wavevectors and swelling.", "caveats": ["Learned potentials only chose its wavevectors and screened its stability.", "Here the full approximation takes each frequency as a straight line in the strain. In our test on seven cubic crystals, a fifth to a third of its rise over the first-order value came from that simplification.", "This first-order formula was chosen here over the full quasi-harmonic one because it matched measured expansions better, and this crystal may have been among those compared."]}, "caution": "Some of these results are doubtful; see the notes after them.", "values": {"mean_linear_thermal_expansion_at_300_K_by_PBEsol_in_10⁻⁶/K": 15.5, "mean_linear_thermal_expansion_from_300_to_1000_K_by_PBEsol_in_10⁻⁶/K": 16.3, "mean_Grüneisen_parameter_at_300_K_by_PBEsol": 1.28, "thermal_pressure_coefficient_at_300_K_by_PBEsol_in_MPa/K": 2.84, "Reuss_bulk_modulus_at_300_K_by_PBEsol_in_GPa": "57.9 (and 63.1 at 0 K without vibrations)", "heat_capacity_at_constant_pressure_at_300_K_by_PBEsol_in_J/(K·mol_of_atoms)": 21.1, "volume_at_300_K_with_vibrations_by_PBEsol_in_Å³_per_atom": "15.74 (and 15.48 without them)", "mean_linear_thermal_expansion_at_300_K_in_the_full_quasi-harmonic_approximation_by_PBEsol_in_10⁻⁶/K": 17.6, "share_of_the_positive_part_of_the_expansion_at_300_K_that_modes_with_a_negative_Grüneisen_parameter_cancel_by_PBEsol_in_%": 0}, "structure": {"cell": {"a": 10.147}, "sites": [["Bi", "24f", 0.0162, 0.1759, 0.3178], ["Si", "2a", 0, 0, 0], ["O", "8c", 0.1972, 0.1972, 0.1972], ["O", "8c", 0.4061, 0.4061, 0.4061], ["O", "24f", 0.0136, 0.3667, 0.7503]], "relaxed_in": "r²SCAN", "starting_structure": "a measured one from the Crystallography Open Database"}, "notes_on_the_results": {"notes": ["Thermal expansion, quasi-harmonic to first order, in the DFT code with PBEsol, after relaxing the crystal again in that method, to 15.48 Å³ per atom. The phonons are frozen waves at one special wavevector, in a supercell of 66 atoms, with the crystal pulled and pushed by up to 0.8%. The wavevectors were chosen by the learned potentials PET-OMAD and PET-MAD, which give 15.5 and 18.3 × 10⁻⁶/K for the mean coefficient, on structures that the potentials relaxed and DFT didn't. In our tests on smaller cells such a set typically missed a denser one's mean coefficient by 1%, and one time in ten by 4%.", "At 300 K the mean linear coefficient is 15.5 × 10⁻⁶/K. The mean coefficient is 11.5 at 100 K, 14.4 at 200 K, 15.9 at 400 K, 16.2 at 500 K, 16.4 at 700 K and 16.6 at 1000 K, and averages 16.3 from 300 to 1000 K. By 1300 K its mean length has changed by over 1.7%, beyond which this first-order theory isn't trusted. At face value, and if the crystal stays solid, it gives 16.6 at 1300 K. The modes and the stiffness are kept as at 0 K, so a real crystal's coefficient usually rises further when hot.", "At 300 K the coefficient is the mean Grüneisen parameter, 1.28, times the heat capacity, 2.22 J/(K cm³), over three times the bulk modulus, 61.3 GPa by Reuss's bound, all at the volume that zero-point motion gives at 0 K. The first two multiply to the thermal pressure coefficient, by which the pressure rises at fixed volume: 2.84 MPa/K. The full quasi-harmonic approximation, which lets the crystal soften as it swells, gives 17.6 × 10⁻⁶/K, and in insulators tends to overshoot. Here the full approximation takes each frequency as a straight line in the strain. In our test on seven cubic crystals, a fifth to a third of its rise over the first-order value came from that simplification.", "The lowest third of the modes, at 79 cm⁻¹ on average and with 88% of their kinetic energy on Bi, have a Grüneisen parameter of 1.87, and add 8.9 × 10⁻⁶/K to the mean coefficient. For the middle third (227 cm⁻¹, 80% on O) those are 1.22 and 5.3, and for the highest (521 cm⁻¹, 91% on O) 0.43 and 1.3. In our test, a finer set of wavevectors typically moved such a parameter by under 0.1, but by up to 0.4, and a frequency by up to 6%. Modes with a negative Grüneisen parameter cancel under 1% of what the rest adds.", "Zero-point motion changes the static crystal's volume by +0.58%, and warming to 300 K by a further +1.06%, which makes 15.74 Å³ per atom. That takes the bulk modulus from the static crystal's 63.1 GPa to 57.9. The heat capacity at 300 K is 20.8 J/(K·mol of atoms) at constant volume, and 21.1 at constant pressure.", "The calculated modes' frequencies follow, in cm⁻¹ at the volume of 0 K, with each one's Grüneisen parameter under an even pressure in brackets. At H: 3 × 25 (7.48), 3 × 44 (1.95), 2 × 48 (0.87), 3 × 59 (1.74), 3 × 65 (0.86), 3 × 84 (1.31), 2 × 91 (1.62), 94 (1.85), 3 × 100 (0.82), 3 × 102 (1.86), 105 (−0.06), 3 × 113 (1.00), 2 × 114 (1.16), 3 × 123 (1.28), 3 × 134 (2.28), 3 × 135 (1.90), 141 (0.74), 178 (−0.29), 3 × 193 (1.65), 3 × 204 (1.48), 2 × 219 (1.51), 3 × 261 (0.58), 3 × 276 (1.01), 2 × 302 (0.90), 3 × 313 (0.75), 3 × 335 (0.57), 343 (0.85), 2 × 357 (0.96), 3 × 369 (0.62), 388 (0.74), 3 × 435 (0.41), 3 × 449 (0.50), 3 × 467 (0.32), 2 × 490 (0.70), 3 × 530 (0.14), 3 × 536 (0.20), 3 × 588 (0.12), 2 × 590 (0.18), 623 (−0.02), 757 (0.52), 3 × 815 (0.58).", "In DFT the crystal is stable at the wavevectors that were calculated, near the volume that zero-point motion gives it, and hasn't been tested elsewhere. It is stable throughout the zone in the learned potentials PET-OMAD, PET-MAD and PET-OMat, on structures that the potentials relaxed and DFT didn't. Left out are defects, melting and other changes of phase, and any anharmonicity beyond the modes' shift with strain."], "on_the_method": {"caveats": ["The wavevectors were chosen by the learned potentials PET-OMAD and PET-MAD, which give 15.5 and 18.3 × 10⁻⁶/K for the mean coefficient, on structures that the potentials relaxed and DFT didn't. In our tests on smaller cells such a set typically missed a denser one's mean coefficient by 1%, and one time in ten by 4%.", "For the middle third (227 cm⁻¹, 80% on O) those are 1.22 and 5.3, and for the highest (521 cm⁻¹, 91% on O) 0.43 and 1.3. In our test, a finer set of wavevectors typically moved such a parameter by under 0.1, but by up to 0.4, and a frequency by up to 6%."]}}, "run_times": {"this_calculation": ["PBEsol single point, 23 runs (33 atoms): from 16 s to 43 s (both of those: 4×4×4 k-mesh) on 4 vCPUs (Intel Xeon), summing to 11 min.", "PBEsol single point, 18 runs (66 atoms, 3×3×3 k-mesh): 30 s to 2.0 min each on 16 vCPUs, summing to 16 min.", "PBEsol relaxation (33 atoms, 3×3×3 k-mesh, 8 steps): 2.4 min on 4 vCPUs (Intel Xeon).", "PBEsol relaxation (33 atoms, 5×5×5 k-mesh, 2 steps): 14 s on 16 vCPUs (AMD EPYC).", "The learned potential PET-OMAD, relaxation, and quasi-harmonic phonons in supercells (33-atom unit cell): 1.9 min on 16 vCPUs (AMD EPYC).", "The learned potential PET-MAD, relaxation, and quasi-harmonic phonons in supercells (33-atom unit cell): 2.4 min on 16 vCPUs (AMD EPYC).", "The learned potential PET-OMat, relaxation, and quasi-harmonic phonons in supercells (33-atom unit cell): 1.9 min on 16 vCPUs (AMD EPYC).", "Together these used 6.9 vCPU-hours."]}}